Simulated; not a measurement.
{"formula": "BaCaCoO4", "space_group": "P2_1/m", "property": "relaxed structure and formation energy", "method": {"name": "r²SCAN+U (U = 2.3 eV on Co)", "program": "dft", "known_error": "On oxides and halides with a U in our tests, it missed measured formation enthalpies by 0.03 eV per atom and volumes by 1% on average. Its competing phases and elements may have used one too. Put on one zero, their energies agreed within 0.13 meV per atom in nine of ten, but about one magnetic run in fifty ended in another state."}, "notes": ["A learned potential took the relaxation's first steps, and DFT finished it. No distortion of lower symmetry was looked for, except any that an order of spins or orbitals brings, so the crystal may be unstable against one.", "The hull is built from a list of measured and predicted phases of these elements, in the same method. Most of those were relaxed by a learned potential and then loosely by DFT, which in a few left the potential's cell as it was.", "The energies of the metals with a U, and of O₂, F₂ and Cl₂, each have a shift that is fitted to measured formation enthalpies.", "A label such as O1 counts that element's sites, in the structure's order.", "The formation energy is relative to bcc Ba, fcc Ca, Co's fitted energy and O₂'s fitted energy.", "Our list of phases has no other structure of this formula, so none was compared.", "Its gap is called direct or indirect in the zone of the magnetic cell, which is twice as large as the crystal's primitive cell and folds its bands.", "In our tests on oxides, the gap in r²SCAN with a U missed measured ones by 0.5 eV on average, and was about as often too wide as too narrow.", "r²SCAN+U can choose the wrong magnetic order, or give one to a crystal that really has none."], "structure": {"cell": {"a": 5.673, "b": 5.771, "c": 7.158, "beta": 108.22}, "sites": [["Ba", "2e", 0.2196, 0.25, 0.4317], ["Ca", "2e", 0.3014, 0.25, 0.9589], ["Co", "2e", 0.7483, 0.25, 0.8246], ["O", "2e", 0.9388, 0.25, 0.6661], ["O", "2e", 0.9458, 0.25, 0.0687], ["O", "4f", 0.4675, 0.5115, 0.219]], "relaxed_in": "r²SCAN+U (U = 2.3 eV on Co)", "before_relaxation": {"source": "a calculated one from the Alexandria database", "space_group": "P2_1/m", "cell": {"a": 5.731, "b": 5.86, "c": 7.211, "beta": 108.08}, "sites": [["Ba", "2e", 0.2211, 0.25, 0.4314], ["Ca", "2e", 0.3027, 0.25, 0.9599], ["Co", "2e", 0.7501, 0.25, 0.8246], ["O", "2e", 0.9411, 0.25, 0.6669], ["O", "2e", 0.9464, 0.25, 0.0673], ["O", "4f", 0.4645, 0.5131, 0.2185]]}}, "values": {"formation_energy_eV_per_atom": -2.239, "energy_above_hull_meV_per_atom": 99, "band_gap_eV": 1.91, "gap_is_direct": false, "least_direct_gap_eV": 1.92, "density_g_per_cm3": 4.48, "volume_Å3_per_atom": 15.9, "magnetic_order": "antiferromagnetic", "kind_of_order_is_decided_in_this_method": true, "net_moment_μB_per_formula_unit": 0.0, "dimensions_of_bonding": 3, "is_polar": false, "nearest_neighbours_Å": {"Co–O": 1.76, "Ca–O": 2.35, "Ba–O": 2.58}, "neighbours": {"Ba": "8 O at 2.58 to 3.04 Å", "Ca": "8 O (6 at 2.35 to 2.51 and 2 at 3.19 Å) and 2 Co at 2.98 Å [1 more O at 3.49 Å]", "Co": "4 O (1 at 1.76, 1 at 1.79 and 2 at 1.80 Å) [CoO₄ tetrahedron, angles 100 to 114°]", "O1": "1 Co at 1.79 Å, 1 Ca at 2.43 Å and 3 Ba (1 at 2.65 and 2 at 3.04 Å)", "O2": "1 Co at 1.76 Å, 3 Ca (1 at 2.38 and 2 at 3.19 Å) and 1 Ba at 2.58 Å", "O3": "1 Co at 1.80 Å, 2 Ca at 2.35 and 2.51 Å and 2 Ba at 2.81 and 2.92 Å"}, "shortest_distances_of_other_pairs_Å": {"Ba–Co": 3.41, "Ba–Ca": 3.56, "Ca–Ca": 3.59}, "lowest_mixture_of_other_formulas": [{"formula": "BaCoO3", "space_group": "P6_3/mmc", "share_of_atoms": 0.714, "formation_energy_eV_per_atom": -1.956, "structure_is_from": "the Materials Project"}, {"formula": "CaO", "space_group": "Fm-3m", "share_of_atoms": 0.286, "formation_energy_eV_per_atom": -3.293, "structure_is_from": "the Materials Project"}], "energy_above_that_mixture_meV_per_atom": 99}, "notes_on_the_results": {"notes": ["Through its 8 O, Ba shares faces with 2 Ca, edges with 4 Ba, 2 Ca and 3 Co, and corners with 2 Ba, 4 Ca and 2 Co. Through its 8 O, Ca shares faces with 2 Ba, edges with 2 Ba, 4 Ca and 4 Co, and corners with 4 Ba and 2 Ca. Through its 4 O, Co shares edges with 3 Ba and 4 Ca, and corners with 2 Ba.", "Occupations of the d shells' natural orbitals, out of 1 for each spin, with U = 2.3 eV on Co: Co, majority 1.00 × 2, 0.99 × 3 and minority 0.47, 0.44, 0.42, 0.33, 0.30."]}, "run_times": {"relaxation_and_ground_state": ["The learned potential PET-OMat, first guess at the structure, which DFT may not use (14 atoms): 9 s on 4 vCPUs (Intel Xeon).", "r²SCAN+U single point, 8 runs (14 atoms, 48 k-points): from 8 s (light settings) to 22 s (spin-polarised, light settings) on 4 vCPUs (AMD EPYC), summing to 1.9 min.", "r²SCAN+U single point, 14 runs (spin-polarised): from 8 s (28 atoms, 24 k-points, light settings) to 32 s (28 atoms, 100 k-points) on 16 vCPUs (AMD EPYC), summing to 3.4 min.", "r²SCAN+U relaxation (14 atoms, 48 k-points, spin-polarised, 5 steps): 21 s on 16 vCPUs (AMD EPYC).", "r²SCAN+U single point with band energies, 2 runs (28 atoms, 100 k-points, spin-polarised): 54 s (bands at 38 k-points) and 90 s (bands at 110 k-points) on 16 vCPUs (AMD EPYC).", "Together these used 1.8 vCPU-hours."]}}